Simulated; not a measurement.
{"formula": "CsCuScCl5", "space_group": "C2/c", "property": "effective masses", "method": {"name": "r²SCAN+rVV10 without spin–orbit coupling or phonons, as the bare bands' conductivity masses, averaged over each edge's carriers at 300 K", "program": "The DFT code and BoltzTraP2 26.3.1"}, "notes": ["A carrier's mass is the harmonic mean over directions.", "The distance to the next band is the least at one k-point, among the states within 0.1 eV of the edge.", "A density-of-states mass gives the effective density of states at 300 K, and can lie under the conductivity mass where a band isn't parabolic.", "The remaining notes are on the crystal's structure and ground state.", "r²SCAN binds monovalent Cu in halides too weakly against divalent Cu and the metal, by 0.3 to 0.5 eV for each Cu atom in our tests against measurement. So it makes the real CuCl, CuBr and CuI unstable, and halides with less Cu too stable.", "r²SCAN+rVV10 puts Cu's and Ag's filled d levels too high, so such a compound's gap is typically 1 to 2 eV too narrow, and can close."], "caution": "Some of these results are doubtful; see the notes after them.", "structure": {"cell": {"a": 8.573, "b": 11.494, "c": 9.466, "beta": 110.27}, "sites": [["Cs", "4e", 0, 0.3504, 0.25], ["Cu", "4e", 0, 0.6886, 0.25], ["Sc", "4a", 0, 0, 0], ["Cl", "4e", 0, 0.062, 0.25], ["Cl", "8f", 0.0968, 0.1982, 0.5966], ["Cl", "8f", 0.2088, 0.4194, 0.9322]], "relaxed_in": "r²SCAN+rVV10", "starting_structure": "a calculated one from the Alexandria database"}, "values": {"electron_mass_mₑ": 1.9, "electron_masses_by_direction_mₑ": {"at 4° from c": 0.88, "along b": 4.5, "at 4° from the normal to the bc plane": 5.4}, "electron_density_of_states_mass_mₑ": 2.2, "effective_density_of_conduction_states_at_300_K_per_cm3": 7.9e+19, "conduction_bottom_at": "Γ", "distance_to_the_next_conduction_band_eV": 0.13, "hole_mass_mₑ": 7.2, "hole_masses_by_direction_mₑ": {"along b": 4.6, "at 10° from a": 7.2, "at 10° from the normal to the ab plane": 18}, "hole_density_of_states_mass_mₑ": 6.2, "effective_density_of_valence_states_at_300_K_per_cm3": 3.9e+20, "valence_top_at": "Γ", "distance_to_the_next_valence_band_eV": 0.0}, "ground_state": {"method": "r²SCAN+rVV10", "program": "dft", "energy_above_hull_meV_per_atom": 69, "magnetic_order": "none"}, "notes_on_the_results": {"notes": ["The gap of these bands, 1.68 eV, is well under HSE06's with spin–orbit coupling, 3.10, so their edges may be other states than the real ones, or have other shapes."], "on_the_method": {"known_error": "We have no test on bands as narrow as its holes', whose masses depend strongly on the functional, and whose real carriers often hop as small polarons."}}, "run_times": {"this_property": ["r²SCAN+rVV10 single point with band energies, 5 runs (16 atoms, 24 k-points): from 12 s (bands at 39 k-points) to 51 s (bands at 249 k-points) on 16 vCPUs (Intel Xeon), summing to 2.8 min.", "BoltzTraP2, band interpolation and Boltzmann transport (16 atoms, 12 bands, 519 irreducible k-points): 7 s on 4 vCPUs (AMD EPYC).", "Together these used 46 vCPU-minutes."]}}